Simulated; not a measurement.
{"formula": "Hf3SnO8", "space_group": "P2", "property": "surface energy and band edges", "of": {"face": "(1 1 0)", "terminations": ["2 O, with HfSn at 0.18 Å beneath it as cut", "2 O, with 2 Hf at 0.25 Å beneath it as cut"]}, "method": {"name": "r²SCAN on a slab", "program": "dft"}, "notes": ["The cut breaks 15.3 Hf–O (2.06 to 2.18 Å) and 5.1 Sn–O (2.06 to 2.13 Å) bonds per nm², for the two new faces together.", "The slab's two sides differ, so its energy and stress are their means, and any pair of numbers is in the order of the terminations.", "The slab is bare and stoichiometric. A learned potential (PET-OMat) chose its cut.", "The values leave out spin–orbit coupling.", "The remaining notes are on the crystal's structure and ground state.", "The gap in r²SCAN is typically 20 to 30% too narrow, by our tests."], "caution": "Some of these results are doubtful; see the notes after them.", "structure": {"cell": {"a": 4.882, "b": 5.728, "c": 5.217, "beta": 90.51}, "sites": [["Hf", "1a", 0, 0, 0], ["Hf", "1b", 0, 0.6424, 0.5], ["Hf", "1c", 0.5, 0.4998, 0], ["Sn", "1d", 0.5, 0.1474, 0.5], ["O", "2e", 0.2208, 0.7115, 0.83], ["O", "2e", 0.231, 0.9239, 0.329], ["O", "2e", 0.2729, 0.4225, 0.3251], ["O", "2e", 0.2752, 0.2105, 0.8249]], "relaxed_in": "r²SCAN", "starting_structure": "a calculated one from the Materials Project", "slab": {"atoms": 60, "thickness_A": 18.6, "surface_cell": {"a": 5.22, "b": 7.53, "gamma": 89.7}}}, "values": {"mean_surface_energy_J_per_m2": null, "ionisation_energy_eV": null, "electron_affinity_eV": null}, "ground_state": {"method": "r²SCAN", "program": "dft", "energy_above_hull_meV_per_atom": 34, "magnetic_order": "none"}, "notes_on_the_results": {"notes": ["As cut, the slab has an electric field inside, from a polar cut or from charge that passes between its sides, and it wasn't relaxed. Another termination of this face needn't have one. Such a field tilts a slab's levels, and makes its energy depend on its thickness. So its figures are unreliable, and none is given as a value."], "on_the_method": {"known_error": "None applies, since it gives no value."}}, "run_times": {"this_property": ["The learned potential PET-OMat, first guess at the structure, which DFT may not use (12 atoms): 9 s on 4 vCPUs (AMD EPYC).", "The learned potential PET-OMat, screening and relaxations of candidate slabs, 5 runs (at most 128 atoms): from 1.7 min (1 face) to 7.6 min (13 faces) on 16 vCPUs (AMD EPYC), summing to 17 min.", "r²SCAN single point, 6 runs: from 19 s (24 atoms, 20 k-points, cell with vacuum) to 6.8 min (60 atoms, 88 k-points, cell with vacuum) on 16 vCPUs, summing to 14 min.", "r²SCAN single point, 8 runs: from 10 s (12 atoms, 100 k-points) to 5.6 min (60 atoms, 12 k-points, cell with vacuum) on 4 vCPUs, summing to 13 min.", "r²SCAN single point, 6 runs: from 24 s (36 atoms, 20 k-points, cell with vacuum) to 2.3 min (60 atoms, 84 k-points, cell with vacuum) on 16 vCPUs (AMD EPYC), summing to 5.2 min.", "r²SCAN single point (24 atoms, 9 k-points, cell with vacuum): 27 s on 4 vCPUs (AMD EPYC).", "r²SCAN relaxation in a fixed cell (24 atoms, 12 k-points, cell with vacuum, 5 steps): 30 s on 16 vCPUs (AMD EPYC).", "r²SCAN relaxation in a fixed cell (36 atoms, 12 k-points, cell with vacuum, 7 steps): 31 s on 16 vCPUs (AMD EPYC).", "r²SCAN single point with band energies (36 atoms, 20 k-points, bands at 38 k-points, cell with vacuum): 1.9 min on 16 vCPUs (AMD EPYC).", "r²SCAN single point with band energies (12 atoms, 36 k-points, bands at 1 k-point): 8 s on 4 vCPUs (AMD EPYC).", "HSE06 single point with band energies (12 atoms, 36 k-points, bands at 2 k-points): 15 s on 16 vCPUs (AMD EPYC).", "HSE06 single point (24 atoms, 9 k-points, cell with vacuum): 36 s on 16 vCPUs (AMD EPYC).", "r²SCAN single point with band energies (12 atoms, 54 k-points, bands at 1 k-point): 14 s on 4 vCPUs (Intel Xeon Platinum 8175M).", "Together these used 12 vCPU-hours.", "These runs were for 7 cuts of its faces together."]}}